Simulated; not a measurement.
{"series": "Crystals of Ga2 with 4 ligands bound by 1 C, 1 ligand bound by 2 N and 2 O to 2 metal atoms", "what_changes": "the ligands, or the crystal's form", "about": "These values are gathered from the members' own records, and the series may have further members that aren't given here. A pair of members is compared in the methods that have both. The methods disagree on it if two put it in opposite orders, each by more than any stated margin, and it's otherwise too close to tell if one is within that margin. Signs are counted likewise. A percentage is null where the mean size is within the margin. Agreement between methods doesn't show that they're right.", "quantities": [{"quantity": "the static energy of sublimation, in kJ/mol", "methods_and_checks": ["Plane-wave PAW DFT in VASP 6.6.1, at 520 eV, without spin–orbit coupling. rev-vdW-DF2 relaxed the crystal, with its cell and in its starting symmetry unless a mode at Γ proved clearly unstable, and the free molecule. r²SCAN-D4, r²SCAN+rVV10 and, in all but the dearest crystals, PBE0-D4 are single points on those structures. The compound is taken to stay this crystal and to evaporate whole: melting, other crystal forms, the loss of a ligand and decomposition weren't calculated, so a value doesn't show that it can be sublimed. In a check against measurements, rev-vdW-DF2 met our marks for enthalpies and temperatures, but missed our mark for changes between like compounds. They're mostly halides, carbonyls, cyclopentadienyls and β-diketonates, with no amide or alkoxide. Some vibrations, single points and gases' shapes were redone after its first scores. On 69 measured crystals the enthalpy's mean error was 13% in rev-vdW-DF2, 13% in r²SCAN-D4, 19% in r²SCAN+rVV10 and 11% in PBE0-D4, with biases of +8%, +3%, +17% and +3%. Part of that is the measurements', as two of one compound differ by 13% on average, in the 39 that have several. In rev-vdW-DF2 the change between 92 like pairs was off by 14 kJ/mol (81% of its mean size), with the right sign in 40 of the 53 changes of 10 kJ/mol or more. On 29, the kelvins at which a measured pressure is reached were off by 8%, 12%, 8% and 12%, in that order of methods, and the pressures by a mean 1.0, 1.6, 1.0 and 1.7 powers of ten. For the 16 metal-organics, hypothetical packings included, log10 of the calculated pressure over the measured one averaged +1.2, +1.9, +0.1 and +2.4, and 9 M(acac)3's entropies of sublimation were 12 to 20% too high, which r²SCAN+rVV10's high enthalpies offset. Hypothetical packings were off by 24% in 25 enthalpies and 15% in 6 temperatures, in rev-vdW-DF2. The worst temperature, ZrBr4's, was off by -44%."], "members": [{"member": "Ga2(C4H10N2O2)(Me)4 (C4H10N2O2 is CN([O-])CCN(C)[O-]; Me is [CH3-]) in Pbcn, COD 7003667", "rev-vdW-DF2": 106.3, "r²SCAN-D4": 103.3, "r²SCAN+rVV10": 110.8, "PBE0-D4": 104.4}, {"member": "Ga2(C10H22N2O2)(Me)4 (C10H22N2O2 is CC(C)(C)N([O-])CCN([O-])C(C)(C)C; Me is [CH3-]) in C2/c, COD 7003668", "rev-vdW-DF2": 116.8, "r²SCAN-D4": 107.1, "r²SCAN+rVV10": 120.5, "PBE0-D4": 104.4}, {"member": "Ga2(C12H18N2O2)(Me)4 (C12H18N2O2 is CC([O-])=CC(C)=NCCN=C(C)C=C(C)[O-]; Me is [CH3-]) in P-1, hypothetical, packed as its analogue in COD 7019431", "rev-vdW-DF2": 151.2, "r²SCAN-D4": 145.9, "r²SCAN+rVV10": 160.1, "PBE0-D4": 143.0}, {"member": "Ga2(C4H10N2O2)(iPr)4 (C4H10N2O2 is CN([O-])CCN(C)[O-]; iPr is C[CH-]C) in P-1, COD 7003669", "rev-vdW-DF2": 133.1, "r²SCAN-D4": 124.7, "r²SCAN+rVV10": 139.2, "PBE0-D4": 120.3}, {"member": "Ga2(C10H22N2O2)(iPr)4 (C10H22N2O2 is CC(C)(C)N([O-])CCN([O-])C(C)(C)C; iPr is C[CH-]C) in P2_1/c, COD 7003670", "rev-vdW-DF2": 144.4, "r²SCAN-D4": 128.3, "r²SCAN+rVV10": 148.6, "PBE0-D4": 120.1}], "agreement": {"margin": 2.0, "all methods": {"on_each_member's_sign": {"agree": 5, "disagree": 0}, "on_each_pair's_order": {"agree": 8, "disagree": 0, "too_close_to_tell": 2}}, "r²SCAN-D4 against rev-vdW-DF2": {"on_each_member's_sign": {"agree": 5, "disagree": 0}, "on_each_pair's_order": {"agree": 10, "disagree": 0}, "mean_difference": -8.5, "mean_absolute_difference_as_percent_of_the_mean_size": 6.5, "mean_absolute_difference_in_changes_between_members_as_percent_of_their_mean_size": 26.1}, "r²SCAN+rVV10 against rev-vdW-DF2": {"on_each_member's_sign": {"agree": 5, "disagree": 0}, "on_each_pair's_order": {"agree": 10, "disagree": 0}, "mean_difference": 5.48, "mean_absolute_difference_as_percent_of_the_mean_size": 4.2, "mean_absolute_difference_in_changes_between_members_as_percent_of_their_mean_size": 10.5}, "PBE0-D4 against rev-vdW-DF2": {"on_each_member's_sign": {"agree": 5, "disagree": 0}, "on_each_pair's_order": {"agree": 8, "disagree": 0, "too_close_to_tell": 2}, "mean_difference": -11.9, "mean_absolute_difference_as_percent_of_the_mean_size": 9.1, "mean_absolute_difference_in_changes_between_members_as_percent_of_their_mean_size": 42.1}}}]}